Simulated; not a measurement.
{"formula": "Cu2Al2SeS3", "space_group": "C2", "property": "point defect", "of": {"defect": "S vacancy", "site": ["S", "4c", 0.2501, 0.2652, 0.7413]}, "method": {"name": "r²SCAN supercell at one k-point, searched from several starting structures in PBEsol, corrected for its size, and set against HSE06's band edges", "program": "VASP 6.6.1, with our DFT code for the band edges and the permittivity, and pydefect 0.10.1 for the correction", "known_error": "Seven anion vacancies' levels were 0.6 eV from measured ones on average; formation energies were 0.5 eV off for Schottky and Frenkel pairs, nearly all in halides, and a like calculation of neutral oxygen vacancies was 0.8 eV off."}, "notes": ["The remaining notes are on the crystal's structure and ground state.", "r²SCAN puts Cu's and Ag's filled d levels too high, so such a compound's gap is typically 0.6 to 1.1 eV too narrow, and can close."], "caution": "Some of these results are doubtful; see the notes after them.", "values": {"host_band_gap_eV": 2.85, "stable_charges": [2, 0, -1], "further_charges_may_be_stable": true, "transition_levels": [{"charges": "+2/0", "above_valence_band_eV": 0.52, "below_conduction_band_eV": 2.33}, {"charges": "0/-1", "above_valence_band_eV": 2.08, "below_conduction_band_eV": 0.77}], "formation_energy_with_fermi_level_at_valence_band_top_eV": {"+2": 1.15, "0": 2.19, "-1": 4.27, "-2": 7.32, "-3": 10.95}, "formation_energy_with_fermi_level_in_mid_gap_eV": 2.19, "growth_for_these_energies": {"favours_the_defect": "most", "chemical_potentials_from_elements_at_0_K_eV": {"S": -1.43}, "in_equilibrium_with": ["the phases into which the crystal would decompose, in its place", "elemental Cu", "solid CuAlS₂ from the Materials Project", "solid CuAl₅Se₈ (structure by analogy)"]}, "opposite_growth": {"chemical_potentials_from_elements_at_0_K_eV": {"S": -0.43}, "in_equilibrium_with": ["the phases into which the crystal would decompose, in its place", "elemental Se", "solid CuAlS₂ from the Materials Project"], "adds_to_formation_energy_eV": 0.99}, "unpaired_electrons": {"+2": 0, "0": 0, "-1": 1}, "capture_of_a_carrier": {"charge_before": -1, "captures": "hole", "zero_phonon_line_eV": 2.08, "relaxation_energy_eV": 0.28, "mean_phonon_energy_meV": 29, "huang_rhys_factor": 9.7, "classical_barrier_to_nonradiative_capture_eV": 2.89, "emission_peak_if_radiative_eV": 1.8, "emission_width_at_300_K_eV": 0.3}}, "structure": {"cell": {"a": 11.871, "b": 5.365, "c": 5.369, "beta": 116.57}, "sites": [["Cu", "4c", 0.1321, 0, 0.8676], ["Al", "4c", 0.1274, 0.5205, 0.3839], ["Se", "2a", 0, 0.2625, 0], ["S", "2b", 0, 0.7578, 0.5], ["S", "4c", 0.2501, 0.2652, 0.7413]], "relaxed_in": "r²SCAN", "starting_structure": "a calculated one from the Open Quantum Materials Database"}, "ground_state": {"method": "r²SCAN", "program": "our DFT code", "energy_above_hull_meV_per_atom": 5, "magnetic_order": "none"}, "notes_on_the_results": {"notes": ["Charges from +2 to −4 were calculated, in a supercell of 48 atoms whose images lie 10.0 Å apart. There, at one mean-value k-point, away from Γ, VASP relaxed 21 defect structures with PBEsol, and then, with r²SCAN, the best at each charge that the defect held. A relaxation stops, often at its first step in the second functional, once it is predicted to gain under 4 meV more in the first or 8 meV in the second, and that gain is counted. One that runs out of steps may have up to 50 meV left. The size correction (after Kumagai and Oba) uses a static permittivity of 8.1 to 8.4 by axis. Of two sites it is on the one that is lowest at a charge of +2, by 0.03 eV in PBEsol. Its other charges were started only there, and on another site its levels may differ.", "Aligned by the mean electrostatic potential, HSE06's valence-band top lies 0.79 eV below r²SCAN's, and its conduction-band bottom 0.03 eV above r²SCAN's, whose gap is 2.03 eV with the supercell's settings. Unless it is said below, a deep level stays put while those edges move, so its depth changes by that edge's shift.", "The level (+2/0) takes more than one electron at once (negative U), and there the charge +1 lies 1.19 eV higher.", "At a charge of +2, one Al atom nearby moves 1.1 Å away from the site, and then has 2 S at 2.21 Å and 1 Se at 2.33 Å, while one other Al atom moves 1.1 Å away from the site. At a charge of 0, its 2 nearest Al (at first 2.27 Å away) move about 0.3 Å inwards, and its 2 nearest Cu (at first 2.30 Å away) move about 0.85 Å inwards. At a charge of −1, with one unpaired electron and 73% of the atoms' spin on two Cu, two Al, one Se and one S, one Cu atom nearby moves 1.1 Å towards the site, and then has 1 Cu at 2.38 Å, 2 Al at 2.53 to 2.62 Å, 1 Se at 2.55 Å and 1 S at 2.85 Å, while one other Cu atom moves 1.0 Å towards the site.", "At a charge of −2 it or the atoms near it can rearrange, but the best such structure that was found misses being stable by 0.19 eV where it comes nearest: one Al atom nearby moves 1.0 Å towards the site, and then has 2 Cu at 2.53 to 2.60 Å, 2 S at 2.53 to 2.66 Å, 1 Al at 2.64 Å and 1 Se at 2.65 Å.", "These energies put the crystal 5 meV per atom above its competing phases of other formulas, which is within the functional's error, so it is taken as level with them, which narrows the chemical potentials' range or fixes them.", "At a charge of −1 the defect can capture a hole from the valence-band top, which frees 2.08 eV. The atoms then move, by 3.6 amu^½ Å in mass-weighted distance, and give 0.28 eV to phonons, so the emission peaks at 1.80 eV. Of that relaxation, 0.07 eV is the correction for the cell's size, mostly for the ions' polarisation beyond it. The motion and its forces are only those within the cell. By the forces that set off that motion, the phonons' mean energy is 29 meV, and so the Huang–Rhys factor is 9.7. That makes the band 0.21 eV wide at half its height in the cold, and 0.30 eV at 300 K. The two states' parabolas cross 2.9 eV up, which is the classical barrier to capture without light. Any error in HSE06's gap passes into these energies. Stiff modes rule the phonons' mean energy, so the Huang–Rhys factor is a lower bound. In our tests in GaN, this method's emission peaks were 0.15 to 0.9 eV too low.", "A separate search, for the crystal's doping limits, found this defect lower, with a formation energy at the valence-band top of 6.79 eV at a charge of −2, though perhaps on another site. So a stable charge or a level may be missing or wrong here.", "With the Fermi level at the valence-band top, the formation energy is 2.86 eV at a charge of +1 and 15.07 eV at −4. By these runs those charges are never stable, and in a larger cell the defect may not keep −4.", "The size correction reaches 2.5 eV, so the energy at a charge of −3 is less sure. The level (+2/0) lies inside r²SCAN's own valence band, and would leave the gap if it moved with that edge to HSE06's. Only the nearest neighbours are listed, so longer bonds may be left out. HSE06 often makes so wide a gap too narrow, by a few tenths of an eV or, in the widest, by over 2 eV, so levels may lie further from one edge or both than is given, and one just inside the true gap may be missed. The edges' error also passes into the formation energies of charged states, and of those with a shallow or localised carrier."]}, "run_times": {"this_property": ["Our DFT code, r²SCAN single point (8 atoms, 60 k-points): 7 s on 4 vCPUs (AMD EPYC).", "Our DFT code, HSE06 single point with band energies (8 atoms, 60 k-points, bands at 2 k-points): 55 s on 16 vCPUs (AMD EPYC).", "Our DFT code, r²SCAN single point with band energies (8 atoms, 128 k-points, bands at 4 k-points): 12 s on 4 vCPUs (AMD EPYC).", "Our DFT code, r²SCAN DFPT Γ-point phonons, permittivity and Born charges with their ground state (8 atoms, 96 k-points, further k-points of its own for the field's response): 36 s on 16 vCPUs (AMD EPYC).", "pydefect, finite-size charge corrections, 25 runs: 2 to 4 s each on 4 vCPUs, summing to 67 s.", "Its runs, timed or not, include those on the perfect crystal, and any on an element, but not those behind its hull of competing phases."]}}